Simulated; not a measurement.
{"formula": "AcRhSiN", "space_group": "P4/nmm", "property": "electric field gradients and quadrupole couplings", "method": {"name": "r²SCAN", "program": "dft", "known_error": "In our tests on 74 crystals, 83 quadrupole couplings of various elements lay typically 10% from the measured ones, and within 25% four times in five, though small ones can be far off."}, "notes": ["The gradients are for atoms at rest. Vzz is the tensor's principal value of largest size. A coupling is the size of eQVzz/h, for the isotope's tabulated quadrupole moment Q (Stone, IAEA, INDC(NDS)-0833, 2021).", "We haven't compared a gradient at Ac with measurement, so the known error doesn't cover it.", "The values leave out spin–orbit coupling."], "caution": "Some of these results are doubtful; see the notes after them.", "values": {"sites": {"Ac": {"Vzz_1e21_V_per_m2": -21.9, "asymmetry": 0.0}, "Rh": {"Vzz_1e21_V_per_m2": 1.87, "asymmetry": 0.0}, "Si": {"Vzz_1e21_V_per_m2": -2.01, "asymmetry": 0.0}, "N": {"Vzz_1e21_V_per_m2": -0.7, "asymmetry": 0.0, "Vzz_axis": "along c (towards a neighbouring Si)", "isotope": "14N", "quadrupole_coupling_size_MHz": 0.348, "highest_NQR_line_MHz": 0.261}}}, "structure": {"origin_choice": 2, "cell": {"a": 4.064, "c": 8.417}, "sites": [["Ac", "2c", 0.25, 0.25, 0.3353], ["Rh", "2a", 0.75, 0.25, 0], ["Si", "2c", 0.25, 0.25, 0.8531], ["N", "2c", 0.25, 0.25, 0.6433]], "relaxed_in": "r²SCAN", "starting_structure": "a calculated one from the Alexandria database"}, "ground_state": {"method": "r²SCAN", "program": "dft", "energy_above_hull_meV_per_atom": 0, "magnetic_order": "none"}, "notes_on_the_results": {"notes": ["By Löwdin's projections, N's p orbital along the axis of Vzz holds 1.39 electrons, and the two across it 1.40 each on average. These counts move charge from anions to cations, so they compare only between sites with like neighbours, and to about 0.03 electron. In our tests an imbalance of under 0.2 electron followed the gradient poorly.", "At Ac, Rh and Si, a coarser mesh of k-points may change the gradient by up to a quarter, or by 0.04 × 10²¹ V/m² where it is small."]}, "run_times": {"this_property": ["r²SCAN single point with electric field gradients (8 atoms, 2,744 k-points): 25 s on 16 vCPUs (Intel Xeon).", "r²SCAN single point with electric field gradients (8 atoms, 1,280 k-points): 50 s on 4 vCPUs (Intel Xeon).", "r²SCAN single point (8 atoms, 576 k-points): 26 s on 4 vCPUs (Intel Xeon).", "Together these used 12 vCPU-minutes."]}}